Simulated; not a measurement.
{"formula": "TlNpNbO6", "space_group": "P-31c", "property": "orbital make-up of the electronic states", "method": {"name": "r²SCAN+U (U = 1 eV on Np), with Löwdin's projections of the states", "program": "dft", "known_error": "We haven't tested it with a U on an f shell, and without a U another choice of orbitals often changes a share by 10 to 60% of itself, and typically moves a centre by 0.1 eV, or by 0.3 for an early metal's d and 0.7 for a metal's p."}, "notes": ["The DFT code projects the states on free atoms' orbitals, made orthogonal by Löwdin's method, and our own script averages over energy, so counts and shares are approximate.", "A shell's centre is the mean energy of the middle 80% of its filled states, over all its element's atoms, and its marks are the means around their 10% and 90% points. Its count includes its share of the bonds, so a formally empty shell has one too.", "What a shell has below the lowest energy that is counted, as in the 2s bands of N, O and F, is left out, so its count can be short.", "Energies are from the valence-band top, and states are counted down to −12 eV, or −17 for Tl 6s. A shell may have gaps between its marks, so its centre is a mean and needn't be a level. Weight in a distant band can pull a mark far out, and the centre too.", "The U lowers the filled states of the shell that it acts on and raises the empty ones, so these figures depend on its size.", "In reality the 5f states of Np are much changed by spin–orbit coupling and by correlation, which are left out, so their figures are only a rough guide.", "The shares of the highest filled and the lowest empty state are means over any states that are degenerate with them. Those within 0.3 eV can differ, since a flatter band nearby can outweigh that state.", "The rest of the states lies in shells that aren't named, such as most elements' outer s, or in no orbital, as between the atoms. Most metals' empty p shells aren't projected on, so their neighbours' counts and shares take in part of that weight.", "The d shell of Np is wide enough to take in part of the neighbours' states, so its weight in the filled states can be too high.", "These states are calculated without spin–orbit coupling, which would split Tl 6p.", "The remaining notes are on the crystal's structure and ground state.", "The ground state's moments on neptunium are the spins alone, without the orbital moments that spin–orbit coupling brings. The real moments on neptunium, and their order, may be quite different, or they may vanish.", "With spin–orbit coupling a gap in r²SCAN+U is usually too narrow, so it needn't be nearer the real one than the gap without.", "r²SCAN+U can choose the wrong magnetic order, or give one to a crystal that really has none."], "caution": "The crystal's structure or ground state is in some doubt; see the notes after the results.", "structure": {"cell": {"a": 5.532, "c": 11.975}, "sites": [["Tl", "2b", 0, 0, 0], ["Np", "2c", "1/3", "2/3", 0.25], ["Nb", "2d", "2/3", "1/3", 0.25], ["O", "12i", 0.0092, 0.3895, 0.6596]], "relaxed_in": "r²SCAN+U (U = 1 eV on Np)", "starting_structure": "a calculated one from the Alexandria database"}, "values": {"filled_shells": {"Tl 6s": {"electrons_per_atom": 1.9, "centre_eV": -2.37, "lower_mark_eV": -5.1, "upper_mark_eV": -0.4}, "Tl 6p": {"electrons_per_atom": 0.4, "centre_eV": -3.1, "lower_mark_eV": -4.7, "upper_mark_eV": -1.4}, "Np 6d": {"electrons_per_atom": 1.6, "centre_eV": -3.96, "lower_mark_eV": -5.1, "upper_mark_eV": -2.3}, "Np 5f": {"electrons_per_atom": 3.5, "centre_eV": -1.98, "lower_mark_eV": -3.7, "upper_mark_eV": -0.6}, "Nb 4d": {"electrons_per_atom": 2.5, "centre_eV": -4.04, "lower_mark_eV": -5.0, "upper_mark_eV": -2.2}, "O 2p": {"electrons_per_atom": 4.6, "centre_eV": -2.79, "lower_mark_eV": -4.7, "upper_mark_eV": -1.2}}, "shares_within_0.3_eV_of_the_valence_band_top_percent": {"O 2p": 52, "Tl 6s": 25, "Np 5f": 19, "Np 6d": 1, "the rest": 3}, "shares_within_0.3_eV_of_the_conduction_band_bottom_percent": {"Np 5f": 70, "Nb 4d": 14, "O 2p": 11, "Np 6d": 1, "Tl 6p": 1, "the rest": 2}, "shares_of_the_highest_filled_state_percent": {"O 2p": 52, "Tl 6s": 24, "Np 5f": 21, "the rest": 2}, "shares_of_the_lowest_empty_state_percent": {"Np 5f": 63, "Nb 4d": 23, "O 2p": 10, "Np 6d": 2, "Tl 6p": 1, "the rest": 2}, "other_spins_edge_below_the_valence_band_top_eV": 0.09, "other_spins_edge_above_the_conduction_band_bottom_eV": 0.29, "top_and_bottom_have_opposite_spins": false}, "ground_state": {"method": "r²SCAN+U", "program": "dft", "energy_above_hull_meV_per_atom": 81, "magnetic_order": "ferromagnetic", "kind_of_order_is_decided_in_this_method": false}, "notes_on_the_results": {"notes": ["The remaining notes are on the crystal's structure and ground state.", "The magnetic order is undecided, since the lowest states are too close to rank with confidence.", "The gap depends on the order: in r²SCAN+U and on the same k-points, another state, with opposed spins and no net moment, has a gap that is 0.11 eV wider.", "The electrons with a U may settle in several states, and this is the lowest that a search found in this cell."]}, "run_times": {"this_property": ["r²SCAN+U single point with density of states (18 atoms, 108 k-points, 720-point k-mesh for the density of states, spin-polarised): 38 s on 16 vCPUs (AMD EPYC)."]}}